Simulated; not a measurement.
{"formula": "Cu2CdSiS4", "space_group": "Pmn2_1", "property": "relaxed structure and ground state", "method": {"name": "PBEsol", "program": "VASP 6.6.1", "in_general": "The crystal is relaxed with density functional theory in VASP, a plane-wave PAW code, using PBEsol, a GGA functional, with spin. DFT starts from a learned potential's guess (PET-MAD or PET-OMat) where that lies near the starting structure, and from the starting structure too where the guess goes far. A few collinear magnetic orders are tried wherever a moment survives, and the relaxation keeps the starting symmetry unless such an order lowers it. All this is at 0 K, for perfectly ordered crystals, without zero-point energy, spin–orbit coupling, a Hubbard U or long-range dispersion forces. VASP gives the energies, forces and stresses, and our own optimiser moves the atoms and the cell, with the stress corrected for the finite cutoff."}, "structure": {"cell": {"a": 7.546, "b": 6.392, "c": 6.193}, "sites": [["Cu", "4b", 0.2483, 0.1746, 0], ["Cd", "2a", 0, 0.3486, 0.4972], ["Si", "2a", 0, 0.6799, 0.9928], ["S", "2a", 0, 0.3546, 0.9033], ["S", "2a", 0, 0.71, 0.339], ["S", "4b", 0.2261, 0.8421, 0.864]], "relaxed_in": "PBEsol", "starting_structure": "a calculated one from the Materials Project", "before_relaxation": {"space_group": "Pmn2_1", "cell": {"a": 7.661, "b": 6.495, "c": 6.284}, "sites": [["Cu", "4b", 0.2482, 0.1756, 0], ["Cd", "2a", 0, 0.349, 0.497], ["Si", "2a", 0, 0.6812, 0.993], ["S", "2a", 0, 0.3594, 0.9047], ["S", "2a", 0, 0.7099, 0.3356], ["S", "4b", 0.2239, 0.8411, 0.8655]]}}, "values": {"volume_Å3_per_atom": 18.67, "density_g_per_cm3": 4.4, "formation_energy_eV_per_atom": -0.546, "band_gap_eV": 1.08, "least_direct_gap_eV": 1.08, "magnetic_order": "none"}, "notes_on_the_results": {"notes": ["Relaxed Cu₂CdSiS₄: space group Pmn2_1, 16 atoms in the primitive cell, 18.67 Å³ per atom, 4.40 g/cm³", "Neighbours: Cu has 4 S (2 at 2.27, 1 at 2.28 and 1 at 2.29 Å) [CuS₄ tetrahedron, angles 102 to 114°]. Cd has 4 S (1 at 2.51, 1 at 2.52 and 2 at 2.54 Å) [CdS₄ tetrahedron]. Si has 4 S at 2.15 Å [SiS₄ tetrahedron, angles 105 to 112°]. S1 has 1 Si at 2.15 Å, 2 Cu at 2.28 Å and 1 Cd at 2.52 Å. S2 has 1 Si at 2.15 Å, 2 Cu at 2.27 Å and 1 Cd at 2.51 Å. S3 has 1 Si at 2.15 Å, 2 Cu at 2.27 and 2.29 Å and 1 Cd at 2.54 Å. The shortest Cu–Cd distance is 3.59 Å, Cu–Si 3.68 Å, Cd–Si 3.73 Å and Cu–Cu 3.75 Å.", "Formation energy: −0.546 eV per atom, from fcc Cu (space group Fm-3m), hcp Cd (space group P6_3/mmc), Si (space group Fd-3m) and orthorhombic S₈ (space group Fddd).", "Magnetism: no moments survive from a start with parallel spins.", "Band gap (PBEsol): 1.08 eV, direct, at Γ."]}, "run_times": {"this_calculation": ["VASP, PBEsol single point, 2 runs (16 atoms): 26 s (3×3×3 k-mesh, spin-polarised, light settings) and 56 s (72 k-points) on 32 vCPUs.", "The learned potential PET-OMat, finite-difference Hessian to precondition DFT's relaxation (16 atoms): 9 s on 4 vCPUs (Intel Xeon).", "VASP, PBEsol relaxation (16 atoms, 36 k-points, 3 steps): 65 s on 32 vCPUs (Intel Xeon).", "VASP, PBEsol single point with band energies (16 atoms, 36 k-points, bands at 76 k-points): 1.7 min on 32 vCPUs (AMD EPYC).", "Together these used 2.2 vCPU-hours."]}}